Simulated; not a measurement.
{"formula": "V(SO4)2", "space_group": "C2/m", "property": "magnetic ground state among collinear orders", "method": {"name": "r²SCAN+U+rVV10 (U = 1 eV on V)", "program": "dft", "known_error": "On oxides and halides with a U in our tests, it told rightly whether a magnet has a net moment or is an antiferromagnet in 158 of 184, missed measured ordered moments by 0.3 μB on average, and gave an order to 10 of 11 that really have none. Its competing phases and elements may have used any of our builds. Put on one zero, their energies agreed within 0.13 meV per atom in nine of ten, but about one magnetic run in fifty ended in another state."}, "notes": ["The moments are spins alone, and a site's is that within a sphere whose radius is about 0.4 of its atom's shortest bond.", "A U can give moments to a compound with one d electron that really has none, as it does the metal SrVO₃, and VO₂, whose ions really pair."], "caution": "Some of these results are doubtful; see the notes after them.", "values": {"magnetic_order": "ferromagnetic", "kind_of_order_is_decided_in_this_method": false, "net_moment_μB_per_formula_unit": 1.0, "magnetisation_T": 0.085, "site_moments_μB": {"V": 0.85}, "list_of_orders": [{"order": "spins opposed in all of the V–V pairs at 4.56 Å and none at 5.66 Å", "energy_meV_per_magnetic_atom": -0.2}, {"order": "spins opposed in all of the V–V pairs at 4.56 Å and half at 5.66 Å", "energy_meV_per_magnetic_atom": -0.1}, {"order": "spins opposed in all of the V–V pairs at 4.56 Å and all at 5.66 Å", "energy_meV_per_magnetic_atom": -0.1}, {"order": "parallel spins", "energy_meV_per_magnetic_atom": 0}]}, "structure": {"cell": {"a": 9.191, "b": 6.614, "c": 4.558, "beta": 99.3}, "sites": [["V", "2a", 0, 0, 0], ["S", "4i", 0.1989, 0, 0.6601], ["O", "4i", 0.1552, 0, 0.3265], ["O", "4i", 0.3542, 0, 0.7375], ["O", "8j", 0.1191, 0.1747, 0.7811]], "relaxed_in": "r²SCAN+U+rVV10 (U = 1 eV on V)", "starting_structure": "a calculated one from the Alexandria database"}, "ground_state": {"method": "r²SCAN+U+rVV10", "program": "dft", "energy_above_hull_meV_per_atom": 70}, "notes_on_the_results": {"notes": ["By their coarse meshes of k-points, the list's energies can be several meV off.", "The lowest orders that were compared lie within 1 meV per magnetic atom of each other, so in this method the crystal would order only below about 10 K, if at all, unless other pairs of spins couple more strongly.", "The crystal lies 70 meV per atom above another structure of this formula, one from the Materials Project in space group Pbca.", "The magnetic order is undecided, since the lowest states are too close to rank with confidence. One of them has opposed spins and no net moment, and the values are for another.", "No state is clearly lower than this one, of those found from 11 collinear starts. The list's distances and energies, per V, are from rougher runs with fewer k-points, on the structure relaxed from parallel spins. With the full k-points, and relaxed only where that promised a gain, the best other state lies 0.2 meV per V lower. That is so slight that parallel spins are shown by convention. The gap depends on the order: in r²SCAN+U+rVV10 and on the same k-points, another state, with opposed spins and no net moment, has a gap that is 0.22 eV wider. The list leaves out further states, from +0.1 up.", "The electrons with a U may settle in several states, and this is the lowest that a search found in this cell."]}}